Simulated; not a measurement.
{"formula": "SrBe2N2", "space_group": "I4/mcm", "property": "infrared spectrum", "method": {"name": "r²SCAN, from the harmonic vibrations at Γ and the Born charges", "program": "dft", "known_error": "In our tests of r²SCAN on 200 measured infrared and Raman lines of 41 crystals, half of the frequencies were within 1.6% and nine in ten within 7%, soft ones worst, but no intensity was compared with a measurement."}, "notes": ["Only a few kinds of bond are examined in naming a mode's motion, so it may also stretch others.", "The lines are at their harmonic, transverse frequencies. Stability away from Γ wasn't calculated. Intensities are areas, averaged over directions and for a mole of the formula as it's written. A relative one has the largest as 100, and is null where symmetry forbids the line. Brackets give the direction of the field that is absorbed. Only the main shares of the kinetic energy are given.", "The remaining notes are on the crystal's structure and ground state.", "The gap in r²SCAN is typically 20 to 30% too narrow, by our tests."], "structure": {"cell": {"a": 5.598, "c": 7.564}, "sites": [["Sr", "4a", 0, 0, 0.25], ["Be", "8h", 0.127, 0.627, 0], ["N", "8h", 0.3321, 0.8321, 0]], "relaxed_in": "r²SCAN", "starting_structure": "a measured one from the Crystallography Open Database"}, "values": {"infrared_active_lines": 6, "strongest_line_cm-1": 918, "its_intensity_km_per_mol": 3162, "total_intensity_km_per_mol": 5080, "highest_polar_longitudinal_frequency_cm-1": 1093, "lines": [{"frequency_cm-1": 125, "symmetry": "Eg", "relative_intensity": null, "raman_active": true, "kinetic_energy": "Sr 96%"}, {"frequency_cm-1": 136, "symmetry": "A2g", "relative_intensity": null, "raman_active": false, "kinetic_energy": "Sr 98%"}, {"frequency_cm-1": 184, "symmetry": "A2u (∥ c)", "relative_intensity": 12, "raman_active": false, "kinetic_energy": "N 54%, Sr 33%"}, {"frequency_cm-1": 211, "symmetry": "Eu (⊥ c)", "relative_intensity": 11, "raman_active": false, "kinetic_energy": "N 44%, Sr 34%, Be 22%"}, {"frequency_cm-1": 214, "symmetry": "Eg", "relative_intensity": null, "raman_active": true, "kinetic_energy": "N 90%"}, {"frequency_cm-1": 222, "symmetry": "B1u", "relative_intensity": null, "raman_active": false, "kinetic_energy": "N 92%"}, {"frequency_cm-1": 290, "symmetry": "B1g", "relative_intensity": null, "raman_active": true, "kinetic_energy": "N 84%, Be 16%"}, {"frequency_cm-1": 564, "symmetry": "Eg", "relative_intensity": null, "raman_active": true, "kinetic_energy": "Be 88%"}, {"frequency_cm-1": 602, "symmetry": "A2g", "relative_intensity": null, "raman_active": false, "kinetic_energy": "N 93%"}, {"frequency_cm-1": 620, "symmetry": "Eu (⊥ c)", "relative_intensity": 9, "raman_active": false, "kinetic_energy": "N 77%, Be 23%"}, {"frequency_cm-1": 636, "symmetry": "B1u", "relative_intensity": null, "raman_active": false, "kinetic_energy": "Be 92%"}, {"frequency_cm-1": 644, "symmetry": "A2u (∥ c)", "relative_intensity": 8, "raman_active": false, "kinetic_energy": "Be 74%, N 25%"}, {"frequency_cm-1": 659, "symmetry": "A1g", "relative_intensity": null, "raman_active": true, "kinetic_energy": "N 65%, Be 35%"}, {"frequency_cm-1": 695, "symmetry": "B1g", "relative_intensity": null, "raman_active": true, "kinetic_energy": "Be 84%, N 16%", "motion": "stretches Be–N"}, {"frequency_cm-1": 697, "symmetry": "A2g", "relative_intensity": null, "raman_active": false, "kinetic_energy": "Be 92%", "motion": "stretches Be–N"}, {"frequency_cm-1": 826, "symmetry": "Eu (⊥ c)", "relative_intensity": 20, "raman_active": false, "kinetic_energy": "Be 90%", "motion": "stretches Be–N"}, {"frequency_cm-1": 836, "symmetry": "B2g", "relative_intensity": null, "raman_active": true, "kinetic_energy": "N 68%, Be 32%", "motion": "stretches Be–N"}, {"frequency_cm-1": 918, "symmetry": "Eu (⊥ c)", "relative_intensity": 100, "raman_active": false, "kinetic_energy": "Be 51%, N 49%", "motion": "stretches Be–N"}, {"frequency_cm-1": 1033, "symmetry": "B2g", "relative_intensity": null, "raman_active": true, "kinetic_energy": "Be 68%, N 32%", "motion": "stretches Be–N"}, {"frequency_cm-1": 1045, "symmetry": "A1g", "relative_intensity": null, "raman_active": true, "kinetic_energy": "Be 65%, N 35%", "motion": "stretches Be–N"}]}, "ground_state": {"method": "r²SCAN", "program": "dft", "energy_above_hull_meV_per_atom": 0, "magnetic_order": "none"}, "notes_on_the_results": {"notes": ["By symmetry, the optical modes are 2A1g + 2B1g + 2B2g + 3Eg, seen in Raman spectra alone; 2A2u + 4Eu, seen in infrared spectra alone; and 3A2g + 2B1u, seen in neither.", "The Born charges, as means over directions and each element's atoms, are 2.34 for Sr, 1.49 for Be and −2.65 for N. A line's dipole needn't follow from the mean Born charges, since their principal values run from 2.04 to 2.93 for Sr, from 0.45 to 2.15 for Be and from −3.43 to −1.92 for N."]}, "run_times": {"this_property": ["r²SCAN DFPT Γ-point phonons, permittivity and Born charges with their ground state (10 atoms, 5×5×5 k-mesh, further k-points of its own for the field's response): 14 s on 16 vCPUs (AMD EPYC)."]}}